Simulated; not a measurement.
{"formula": "ZrPt5As", "space_group": "P4/mmm", "property": "Bader charges", "method": {"name": "r²SCAN, with Bader's analysis of the density", "program": "our DFT code", "known_error": "In our tests on over 100 crystals, our DFT code's and VASP's mean charges of an element differed by 0.01 e in the median, and by about 0.3 e at most, in perchlorates, where our DFT code's match a calculation with all the electrons."}, "notes": ["Sites are numbered by element in the order of the structure's list, and are given only where an element's atoms differ by 0.05 e or more.", "A Bader charge is not an oxidation state: in a salt it's usually smaller, and in an alloy it also counts how the atoms share the space.", "Our own script averages the atoms' charges, and gives any maximum of the density on a bond between two like atoms of a non-metal or metalloid to those atoms.", "Electrons between the atoms, as in an electride, count as an atom's unless the density has a maximum there.", "The values leave out spin–orbit coupling."], "structure": {"cell": {"a": 4.029, "c": 7.173}, "sites": [["Zr", "1a", 0, 0, 0], ["Pt", "1c", 0.5, 0.5, 0], ["Pt", "4i", 0, 0.5, 0.2791], ["As", "1d", 0.5, 0.5, 0.5]], "relaxed_in": "r²SCAN", "starting_structure": "a calculated one, made by putting other elements into a structure from the Materials Project or the Crystallography Open Database and relaxing it with the learned potential PET-OMat"}, "values": {"mean_charges_e": {"Zr": 2.0, "Pt": -0.47, "As": 0.35}, "charges_of_unlike_sites_e": {"Pt1": -0.61, "Pt2": -0.43}, "mean_basin_volumes_Å3": {"Zr": 11.4, "Pt": 18.3, "As": 13.5}}, "ground_state": {"method": "r²SCAN", "program": "our DFT code", "energy_above_hull_meV_per_atom": 29, "magnetic_order": "none"}, "run_times": {"this_property": ["Our DFT code, r²SCAN single point with Bader charges (7 atoms, 720 k-points): 18 s on 4 vCPUs (AMD EPYC)."]}}